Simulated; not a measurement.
{"formula": "Ba2Sr4As3O2", "space_group": "I4/mmm", "property": "Bader charges", "method": {"name": "r²SCAN+rVV10, with Bader's analysis of the density", "program": "our DFT code", "known_error": "In our tests on over 100 crystals, our DFT code's and VASP's mean charges of an element differed by 0.01 e in the median, and by about 0.3 e at most, in perchlorates, where our DFT code's match a calculation with all the electrons."}, "notes": ["Sites are numbered by element in the order of the structure's list, and are given only where an element's atoms differ by 0.05 e or more.", "A Bader charge is not an oxidation state: in a salt it's usually smaller, and in an alloy it also counts how the atoms share the space.", "Our own script averages the atoms' charges, and gives any maximum of the density on a bond between two like atoms of a non-metal or metalloid to those atoms.", "Electrons between the atoms, as in an electride, count as an atom's unless the density has a maximum there."], "values": {"mean_charges_e": {"Ba": 1.34, "Sr": 1.43, "As": -1.81, "O": -1.5}, "charges_of_unlike_sites_e": {"As1": -1.88, "As2": -1.77}, "mean_basin_volumes_Å3": {"Ba": 30.4, "Sr": 19.0, "As": 45.5, "O": 18.0}}, "structure": {"cell": {"a": 4.934, "c": 25.419}, "sites": [["Ba", "4e", 0, 0, 0.304], ["Sr", "8g", 0, 0.5, 0.0801], ["As", "2a", 0, 0, 0], ["As", "4e", 0, 0, 0.1681], ["O", "4e", 0, 0, 0.4029]], "relaxed_in": "r²SCAN+rVV10", "starting_structure": "a calculated one from the Alexandria database"}, "ground_state": {"method": "r²SCAN+rVV10", "program": "our DFT code", "energy_above_hull_meV_per_atom": 83, "magnetic_order": "none"}, "run_times": {"this_property": ["Our DFT code, r²SCAN+rVV10 single point with Bader charges (11 atoms, 288 k-points): 34 s on 4 vCPUs (AMD EPYC)."]}}